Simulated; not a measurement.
{"formula": "TlBaPb2Cl8", "space_group": "Pmmm", "property": "refractive index and optical absorption", "method": {"name": "r²SCAN+rVV10 by independent particles, moved to HSE06's gap, without excitons, local fields, phonons or spin–orbit coupling", "program": "dft", "known_error": "We have no test on magnets, and in our tests on 54 other crystals with direct gaps over 1.2 eV, it missed the refractive index measured below the gap by 3% on average."}, "notes": ["The onsets share the error of HSE06's gap. We have no test on such magnets, and in our tests on 44 magnetic insulators of 3d metals HSE06 missed the measured gap by 0.7 eV on average.", "The remaining notes are on the crystal's structure and ground state.", "r²SCAN+rVV10 can choose the wrong magnetic order, or give one to a crystal that really has none."], "caution": "Some of these results are doubtful; see the notes after them.", "structure": {"cell": {"a": 5.044, "b": 7.012, "c": 9.789}, "sites": [["Tl", "1a", 0, 0, 0], ["Ba", "1c", 0, 0, 0.5], ["Pb", "2t", 0.5, 0.5, 0.2416], ["Cl", "2o", 0.5, 0.244, 0], ["Cl", "2p", 0.5, 0.2591, 0.5], ["Cl", "4u", 0, 0.2574, 0.2381]], "relaxed_in": "r²SCAN+rVV10", "starting_structure": "a calculated one from the Alexandria database"}, "values": {"refractive_index_at_long_wavelengths": 2.44, "electronic_permittivity": 5.94, "refractive_index_at_589_nm": 2.03, "refractive_index_at_589_nm_by_polarisation": {"along a": 1.88, "along b": 1.89, "along c": 2.32}, "birefringence_at_long_wavelengths": 0.775, "birefringence_at_589_nm": 0.44, "abbe_number": null, "onset_of_direct_absorption_at_1_per_μm_eV": 0.9, "onset_above_band_gap_eV": 0.08, "onset_of_direct_absorption_at_10_per_μm_eV": 0.9, "direct_absorption_at_589_nm_per_μm": 12, "efficiency_of_an_ideal_solar_cell_0.5_μm_thick_by_direct_absorption_percent": 14.7}, "ground_state": {"method": "r²SCAN+rVV10", "program": "dft", "energy_above_hull_meV_per_atom": 89, "magnetic_order": "antiferromagnetic"}, "notes_on_the_results": {"notes": ["Every transition is moved up by 0.56 eV, which makes the least direct gap 0.90 eV, as in HSE06. The band gap in HSE06 is 0.81 eV, and without phonons nothing is absorbed between the two.", "The transition across r²SCAN+rVV10's least direct gap is weak: its Kane energy 2|p|²/m is 0.10 eV, as a mean over polarisations (0.00 along a, 0.29 along b and 0.00 along c). No transition at that point up to 3.0 eV higher has a mean Kane energy of 1 eV. But absorption is strong just above that gap, so the transition across the least direct gap doesn't describe the edge.", "Up to 8 eV, the mean ε₂, smoothed by 0.1 eV, has 5 peaks, of which the lowest in energy and the most prominent are 1.9 at 2.1 eV, 1.1 at 4.2 eV, 7.8 at 6.3 eV and 6.0 at 7.4 eV.", "Light of 589 nm lies above the direct gap, so the index there is the real part of a complex one, which we haven't tested and which can change fast with the wavelength. The mean index doesn't rise from 656 nm to 486, where it is 2.28 and 1.98, so it has no Abbe number.", "Sunlight (AM1.5G) offers 53.6 mA/cm² above the band gap of 0.81 eV, of which a film 500 nm thick on a mirror, with no reflection at its front, absorbs 31.0 by direct transitions. With only the radiative loss of a perfect absorber with that gap, a film's efficiency would be 14.7%. That is as uncertain as the absorption near the edge.", "The shift exceeds the gap that it corrects, so the strength of the absorption near the edge is uncertain. Where that absorption is strong, the index is uncertain too, even at long wavelengths. In a magnet one shift for all transitions is crude, and those within an ion's own shell, which colour many such crystals, are missing. If p, d or f levels of Tl and Pb form a band edge, spin–orbit coupling mixes them, which can brighten a weak or forbidden transition, though not one that parity forbids.", "The remaining notes are on the crystal's structure and ground state.", "The crystal's relaxation began in space group P2/m with 12 atoms in the primitive cell, and ended within 0.03 Å of the higher symmetry of space group Pmmm.", "In r²SCAN+rVV10, a gap as narrow as this crystal's is often half the real one, or less."]}, "run_times": {"this_property": ["HSE06 single point with band energies, 2 runs (24 atoms, 12 k-points, spin-polarised): 49 s (bands at 10 k-points) and 58 s (bands at 9 k-points) on 32 vCPUs (Intel Xeon).", "r²SCAN+rVV10 single point with independent-particle optics (24 atoms, 60 k-points, 239 bands, k·p interpolation between the k-points, spin-polarised): 3.8 min on 16 vCPUs (Intel Xeon).", "r²SCAN+rVV10 single point with independent-particle optics (24 atoms, 60 k-points, 1 k-point for the optics, 41 empty bands, spin-polarised): 2.5 min on 16 vCPUs (Intel Xeon).", "Together these used 2.6 vCPU-hours."]}}